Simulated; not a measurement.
{"formula": "RbZnCl3", "space_group": "Cmc2_1", "property": "refractive index and optical absorption", "method": {"name": "r²SCAN+rVV10 by independent particles, moved to HSE06's gap, without excitons, local fields, phonons or spin–orbit coupling", "program": "dft", "known_error": "In our tests on 54 crystals with direct gaps over 1.2 eV, it missed the refractive index measured below the gap by 3% on average, while Abbe numbers were about a quarter too high, and absorption near the edge was often only half the measured."}, "notes": ["The onsets rest on HSE06's gap, which is too narrow in such halides, and leave out excitons, which lower a real edge and so take back part of that error. In our tests on five, that gap lay from 1.5 eV under the measured edge of absorption to 0.3 above it.", "The remaining notes are on the crystal's structure and ground state.", "The gap of a halide in r²SCAN+rVV10 is typically 25 to 35% too narrow, by our tests."], "caution": "The crystal's structure or ground state is in some doubt; see the notes after the results.", "structure": {"cell": {"a": 7.265, "b": 12.688, "c": 5.943}, "sites": [["Rb", "4a", 0, 0.1362, 0], ["Zn", "4a", 0, 0.4282, 0.1207], ["Cl", "4a", 0, 0.3992, 0.5062], ["Cl", "8b", 0.2327, 0.1384, 0.5065]], "relaxed_in": "r²SCAN+rVV10", "starting_structure": "a calculated one from the Open Quantum Materials Database"}, "values": {"refractive_index_at_long_wavelengths": 1.68, "electronic_permittivity": 2.81, "refractive_index_at_589_nm": 1.7, "refractive_index_at_589_nm_by_polarisation": {"along a": 1.72, "along b": 1.68, "along c": 1.69}, "birefringence_at_long_wavelengths": 0.033, "birefringence_at_589_nm": 0.036, "abbe_number": 46, "onset_of_direct_absorption_at_1_per_μm_eV": 5.9, "onset_above_band_gap_eV": 0.05, "onset_of_direct_absorption_at_10_per_μm_eV": 6.5, "direct_absorption_at_589_nm_per_μm": 0, "efficiency_of_an_ideal_solar_cell_0.5_μm_thick_by_direct_absorption_percent": 0.0}, "ground_state": {"method": "r²SCAN+rVV10", "program": "dft", "energy_above_hull_meV_per_atom": 5, "magnetic_order": "none"}, "notes_on_the_results": {"notes": ["Every transition is moved up by 0.88 eV, which makes the least direct gap 5.85 eV, as in HSE06. That is also its band gap.", "The transition across r²SCAN+rVV10's least direct gap, at Γ, is allowed: its Kane energy 2|p|²/m is 2.75 eV, as a mean over polarisations (8.3 along a, 0.00 along b and 0.00 along c). Another strong transition lies only 0.10 eV higher, and isn't counted.", "Some polarisation reaches 1 per μm at 5.86 eV, and at 5.97 eV all of them do, a spread of 0.12 eV. By axis, it is first reached at 5.86 eV along a, 5.95 eV along b and 5.97 eV along c.", "Up to 13 eV, the mean ε₂, smoothed by 0.1 eV, has peaks of 4.4 at 9.6 eV and 4.2 at 11.0 eV.", "The remaining notes are on the crystal's structure and ground state.", "The crystal's relaxation moved far from the starting structure.", "The crystal's relaxation began in space group P2_1 with 10 atoms in the primitive cell, and ended within 0.03 Å of the higher symmetry of space group Cmc2_1."]}, "run_times": {"this_property": ["HSE06 single point with band energies (10 atoms, 24 k-points, bands at 4 k-points): 15 s on 16 vCPUs (AMD EPYC).", "r²SCAN+rVV10 single point with independent-particle optics (10 atoms, 64 k-points, 92 bands, k·p interpolation between the k-points): 61 s on 4 vCPUs (Intel Xeon).", "r²SCAN+rVV10 single point with independent-particle optics (10 atoms, 64 k-points, 1 k-point for the optics, 28 empty bands): 38 s on 4 vCPUs (Intel Xeon).", "Together these used 11 vCPU-minutes."]}}